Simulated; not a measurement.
{"formula": "C18H16BrNO4", "space_group": "P2_1", "property": "band gap", "method": {"name": "HSE06, without phonons or spin–orbit coupling, but for the values that name the coupling", "program": "dft", "known_error": "In our tests on crystals of molecules or rare-gas atoms, HSE06's gap was 2 to 4.6 eV narrower than our G₀W₀'s and 3.8 narrower than one measured band gap, though 0.3 above one edge of absorption."}, "notes": ["HSE06's band edges were sought on its k-mesh, at points where the ground state's bands lie at or near their edges, and where its own levels pointed to a narrower gap. So a place that symmetry doesn't fix is usually taken from those bands, and is only rough.", "Coordinates of k are in the reciprocal axes of the conventional cell."], "structure": {"cell": {"a": 9.387, "b": 8.176, "c": 10.478, "beta": 94.74}, "sites": [["C", "2a", 0.0119, -0.0255, 0.2913], ["C", "2a", 0.0276, 0.5248, 0.8448], ["C", "2a", 0.0563, 0.5, 0.4958], ["C", "2a", 0.1008, 0.0753, 0.0842], ["C", "2a", 0.1527, 0.362, 0.1843], ["C", "2a", 0.1924, 0.2077, 0.1485], ["C", "2a", 0.2098, 0.9367, 0.0736], ["C", "2a", 0.259, 0.47, 0.2328], ["C", "2a", 0.2583, 0.1662, 0.6916], ["C", "2a", 0.3351, 0.155, 0.1607], ["C", "2a", 0.3176, 0.1681, 0.5739], ["C", "2a", 0.3294, 0.2413, 0.7972], ["C", "2a", 0.4002, 0.4189, 0.2474], ["C", "2a", 0.4396, 0.2612, 0.2129], ["C", "2a", 0.4484, 0.2451, 0.5639], ["C", "2a", 0.4689, 0.8976, 0.0942], ["C", "2a", 0.4601, 0.3192, 0.7871], ["C", "2a", 0.4803, 0.8204, 0.3301], ["H", "2a", 0.0488, -0.0532, 0.5282], ["H", "2a", 0.0295, 0.6877, 0.0417], ["H", "2a", 0.042, 0.4005, 0.1709], ["H", "2a", 0.079, 0.4201, 0.8949], ["H", "2a", 0.1396, 0.4113, 0.4799], ["H", "2a", 0.1041, 0.6252, 0.8491], ["H", "2a", 0.0717, 0.6109, 0.4413], ["H", "2a", 0.1572, 0.1059, 0.7026], ["H", "2a", 0.2324, 0.5938, 0.2592], ["H", "2a", 0.2634, 0.1086, 0.4909], ["H", "2a", 0.282, 0.2394, 0.8883], ["H", "2a", 0.3776, 0.8784, 0.339], ["H", "2a", 0.4321, 0.8028, 0.0256], ["H", "2a", 0.4825, 0.5008, 0.2873], ["H", "2a", 0.4547, 0.474, 0.9519], ["H", "2a", 0.4966, 0.2452, 0.4735], ["O", "2a", 0.0549, 0.1168, 0.9557], ["O", "2a", 0.072, 0.5471, 0.6289], ["O", "2a", 0.1077, 0.8796, 0.3238], ["O", "2a", 0.1842, 0.8001, 0.0301], ["N", "2a", 0.3426, 0.9938, 0.1133], ["Br", "2a", 0.3643, 0.7061, 0.7539]], "relaxed_in": "r²SCAN+rVV10", "starting_structure": "a measured one from the Crystallography Open Database"}, "values": {"band_gap_eV": 4.56, "gap_type": "direct", "valence_top_at": "near k = (0.11, 0.42, −0.44)", "conduction_bottom_at": "near k = (0.11, 0.42, −0.44)", "least_direct_gap_eV": 4.56, "band_gap_with_spin_orbit_eV": 4.55}, "ground_state": {"method": "r²SCAN+rVV10", "program": "dft", "energy_above_hull_meV_per_atom": 239, "band_gap_eV": 3.72, "magnetic_order": "none"}, "notes_on_the_results": {"notes": ["The valence bands are as high at the zone-boundary point k = (0.5, 0.5, −0.5), to within 0.01 eV.", "The conduction bands are as low at a point near k = (0.06, 0.38, −0.17), to within 0.01 eV.", "The gap with spin–orbit coupling is HSE06's, less the 0.01 eV that the coupling takes from the gap in r²SCAN on this structure.", "The remaining notes are on the crystal's structure and ground state.", "Its volume ends 6% smaller than in the measured structure from which it began. The calculation leaves out thermal and zero-point expansion."]}, "run_times": {"this_property": ["HSE06 single point with band energies (80 atoms, 8 k-points, bands at 7 k-points): 47 s on 32 vCPUs (Intel Xeon).", "r²SCAN single point, 2 runs (80 atoms): 8 s (18 k-points) and 23 s (54 k-points) on 16 vCPUs (AMD EPYC).", "r²SCAN single point with band energies, 2 runs (80 atoms, 18 k-points): 39 s (bands at 37 k-points) and 46 s (bands at 59 k-points) on 16 vCPUs (AMD EPYC).", "r²SCAN+SOC single point with band energies (80 atoms, 18 k-points, with a search for the band edges over many further k-points): 7.6 min on 16 vCPUs (Intel Xeon).", "Together these used 3.0 vCPU-hours.", "Of these, the runs added for a study of the band edges with spin–orbit coupling (methods run: r²SCAN, r²SCAN+SOC) used 2.5 vCPU-hours.", "A calculation may also rest on runs that weren't added for it."]}}